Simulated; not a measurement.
{"formula": "ZrTiO4", "space_group": "P2/c", "property": "point defect", "of": {"defect": "interstitial O"}, "method": {"name": "HSE06 supercell at one k-point, with the atoms held where r²SCAN left them after a search in PBEsol, and corrected for its size", "program": "VASP 6.6.1, with our DFT code for the band gap and the permittivities, and pydefect 0.10.1 for the correction"}, "notes": ["Charges from +2 to −2 were calculated, in a supercell of 96 atoms whose images lie 10.4 Å apart. There, at one mean-value k-point, away from Γ, VASP relaxed 16 defect structures with PBEsol, and then, with r²SCAN, the best at each charge that the defect held. A relaxation stops, often at its first step in the second functional, once it is predicted to gain under 4 meV more in the first or 8 meV in the second, and that gain is counted. One that runs out of steps may have up to 50 meV left. The size correction (after Kumagai and Oba) uses a static permittivity of 20 to 43 by axis.", "Only its likeliest places were calculated, so a lower one may have been missed. Only the nearest neighbours are listed, so longer bonds may be left out.", "In such a compound of Ti, HSE06's gap may be too wide as well as too narrow, and the levels' depths err with it.", "The remaining notes are on the crystal's structure and ground state.", "In a wide-gap oxide of Ti, V, Nb, Ta, Mo or W, the gap in r²SCAN is typically 0 to 15% below the measured edge of absorption, by our tests."], "caution": "Some of these results are doubtful; see the notes after them.", "values": {"host_band_gap_eV": 4.74, "stable_charges": [2, 0, -2], "transition_levels": [{"charges": "+2/0", "above_valence_band_eV": 1.04, "below_conduction_band_eV": 3.71}, {"charges": "0/-2", "above_valence_band_eV": 2.42, "below_conduction_band_eV": 2.32}]}, "structure": {"cell": {"a": 4.901, "b": 5.186, "c": 5.047, "beta": 97.34}, "sites": [["Zr", "2e", 0, 0.237, 0.25], ["Ti", "2f", 0.5, 0.6948, 0.25], ["O", "4g", 0.239, 0.0776, 0.5915], ["O", "4g", 0.2558, 0.4355, 0.9941]], "relaxed_in": "r²SCAN", "starting_structure": "a calculated one from the Alexandria database"}, "ground_state": {"method": "r²SCAN", "program": "our DFT code", "energy_above_hull_meV_per_atom": 5, "magnetic_order": "none"}, "notes_on_the_results": {"notes": ["VASP then ran HSE06 on five of the defect's structures and on the perfect cell, with the atoms held. Those are the states that were stable in r²SCAN or might become so, and the hybrid hasn't tested any other charge. The valence-band top is the perfect cell's highest level, moved by r²SCAN's step from its k-point to the true top, and the gap of 4.7 eV is HSE06's by our DFT code.", "As the Fermi level rises through the gap, the defect's charge goes from +2 to 0, then −2. (+2/0) lies 1.04 eV above the valence-band top and 3.71 eV below the conduction-band bottom. It takes more than one electron at once (negative U), and there the charge +1 lies 0.29 eV higher. (0/−2) lies 2.42 eV above the valence-band top and 2.32 eV below the conduction-band bottom. It takes more than one electron at once (negative U), and there the charge −1 lies 0.51 eV higher.", "Counting from the valence-band top, the study from r²SCAN's energies, in the same gap, has (+2/0) at 0.98 eV; (0/−2) at 2.32 eV.", "At a charge of −2, it has 2 Ti at 2.06 Å, 2 Zr at 2.18 to 2.34 Å and 5 O at 2.18 to 2.45 Å. At a charge of 0, it has 1 O at 1.46 Å. At a charge of +2, it has 2 O at 1.47 Å.", "At a charge of +2, HSE06 leaves a force of 1.5 eV/Å, net of any in the perfect cell, on an atom, so that state might gain up to some tenths of an eV by relaxing."], "on_the_method": {"known_error": "This sort of defect wasn't checked systematically, but donors' levels deeper than 0.1 eV were 0.3 eV from measured ones on average, and anion vacancies' 0.5 eV."}}, "run_times": {"this_property": ["Our DFT code, r²SCAN single point (12 atoms, 90 k-points): 8 s on 4 vCPUs (AMD EPYC).", "Our DFT code, HSE06 single point with band energies (12 atoms, 40 k-points, bands at 6 k-points): 50 s on 16 vCPUs (AMD EPYC).", "Our DFT code, r²SCAN single point with band energies (12 atoms, 160 k-points, bands at 4 k-points): 12 s on 4 vCPUs (AMD EPYC).", "Our DFT code, r²SCAN DFPT Γ-point phonons, permittivity and Born charges with their ground state (12 atoms, 90 k-points, further k-points of its own for the field's response): 20 s on 16 vCPUs (AMD EPYC).", "pydefect, finite-size charge corrections, 19 runs: 2 to 5 s each on 4 vCPUs, summing to 63 s.", "Its runs, timed or not, include those on the perfect crystal, and the semilocal search for the defect's structures."]}}